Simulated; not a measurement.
{"title": "Ga in place of Si, by its depth in H-covered Si(001)-2×1", "sort": "surface segregation", "process": "epitaxy on Si from the vapour, or its doping, pretreatment or contamination", "equation": "Ga (deep) + Si (shallow) → Ga (shallow) + Si (deep)", "surface": "H-covered Si(001)-2×1: rows of dimers, eight to a cell. Each dangling bond bears H.", "series": [{"series": "surface segregation, as the dopant changes (crystal: Si; face: (001)-2×1; cover: H)", "what_changes": "the dopant", "here": "Ga"}, {"series": "surface segregation, as the cover changes (dopant: Ga; crystal: Si; face: (001)-2×1)", "what_changes": "the cover", "here": "H"}, {"series": "surface segregation, as the crystal changes (dopant: Ga; face: (001)-2×1; cover: H)", "what_changes": "the crystal", "here": "Si"}, {"series": "surface segregation, as the face changes (dopant: Ga; crystal: Si; cover: H)", "what_changes": "the face", "here": "(001)-2×1"}, {"series": "surface segregation, as the strain changes (dopant: Ga; crystal: Si; face: (001)-2×1; cover: H)", "what_changes": "the strain", "here": "none"}], "method": {"slab": "The slab has 14 atomic layers, and was built at the bulk's r²SCAN+rVV10 lattice constants. Its lowest two layers are held, as is the underside's ending of H. The top's reconstruction and cover were chosen, and weren't tested against others. The dopant was relaxed from the lattice's sites. No other form, such as an interstitial, was searched for. For this record DFT relaxed all but the 64 held atoms of the slab's 272 (GaSi₂₂₃H₄₈), in a periodic cell of 15.37 by 15.37 Å at 90° (2.36 nm²) that is 32.5 Å high. Any DFT that went into making the slab beforehand, as for its lattice constants, was done in our DFT code, another plane-wave PAW code.", "dft": "Plane-wave PAW DFT in VASP 6.6.1, with a cutoff of 500 eV, the single k-point (0.25, 0.25), Gaussian smearing of 0.02 eV and a dipole correction. Each gas is one molecule in a box, at the same cutoff. The PAW datasets are VASP's Ga_d, H_GW and Si, whose projectors are applied in real space on slabs. Structures were converged on r²SCAN+rVV10's own forces, to 0.03 eV/Å unless a doubt says otherwise, by our optimiser, in which a learned potential only chooses the next point. Each energy is then a single point from a fresh start, with its total moment held at a whole number. Where a closed shell on a slab had orbitals that polarise easily, or a narrow gap, a start with opposed moments was tried too, and a triplet if that won, if the gap was narrow or, in r²SCAN+rVV10, if one atom had filled and empty levels close together. A molecule with a small gap was tried at other total moments. Other methods began from r²SCAN+rVV10's moments, and on a slab kept an open shell's total. The lowest state is given, and that search can miss a lower one. The values in HSE06-D3(BJ), rev-vdW-DF2 and RPBE are such single points on r²SCAN+rVV10's structures, and not those methods' own minima or saddles. RPBE has no dispersion term, so can put a state that dispersion binds, as it does a large adsorbed molecule, far too high. Short launches in RPBE start each run, seed its spins, and print the charges of r²SCAN+rVV10's orbitals, which they then hold still. Their energies and forces, of which VASP can warn, aren't used.", "search": "Each slab was relaxed by DFT from the built lattice, with no search for rebuilt forms, so a lower form may exist."}, "known_errors": ["This sort of step missed our check against measurements. Against 6 measured segregation enthalpies on Si(001) and Ge(001), r²SCAN+rVV10 was off by 0.29 eV on average (53% of their mean size), and too low in 4. On the same structures the error was 0.30 eV (53%) in HSE06-D3(BJ), 0.26 eV (47%) in rev-vdW-DF2, 0.28 eV (51%) in RPBE. Of 9 differences over 0.3 eV between those cases, r²SCAN+rVV10 had the right sign in 8, and was off by 0.39 eV (72%) on average. The references are all one laboratory's, from growth that may not have reached equilibrium, and no compound was checked. These checks, and any counts of repeated searches, are from calculations in our DFT code, another code. On our DFT code's structures for 81 cases, VASP's barriers and energies differed from that code's by a mean 0.016 eV in r²SCAN+rVV10 (1.4% of their mean size), by 0.009 eV or less in HSE06-D3(BJ) and RPBE (under 1%), and by 0.031 eV in rev-vdW-DF2 (3%). In the 38 quickest of 64 cases that were repeated whole, r²SCAN+rVV10's values differed by a median 0.013 eV (1%). But three of those searches ended with another path or site, and had values up to fourfold, or 1.5 eV, apart.", "In our DFT code, a finer k-mesh moved barriers and reaction energies by under 0.01 eV on average (under 1%), and by 0.17 eV at most.", "Segregation energies can depend more on the k-mesh than that average, where the dopant gives a carrier. A dopant can also give its carrier to the surface's own states, and its energy then needn't have levelled off by the deep reference's layer. Those tests were in our DFT code.", "Energies are electronic ones, extrapolated to no smearing, with no zero-point, thermal or entropy terms and no spin–orbit coupling. They hold for this slab and coverage, and the slab's size wasn't varied for this case."], "doubts": ["Some of these results are doubtful; see the notes after them."], "values": [{"quantity": "segregation energy to the top atomic layer", "definition": "The neutral slab's energy with the Ga atom there, less that with it in the ninth atomic layer, so it's negative where the shallower site is favoured. There is one Ga atom to 236 Å² of the face, so neither state is the dilute bulk's. In a covered site the Ga atom starts bonded to that site's H.", "eV": {"r²SCAN+rVV10": 0.18, "HSE06-D3(BJ)": 0.13, "rev-vdW-DF2": 0.1, "RPBE": 0.03}, "agreement": "The slab's 3 methods with dispersion agree on the sign, and span 0.08 eV, or 44% of r²SCAN+rVV10's value."}, {"quantity": "segregation energy to the second atomic layer", "definition": "As for the value before, at this site.", "eV": {"r²SCAN+rVV10": 0.09, "HSE06-D3(BJ)": 0.1, "rev-vdW-DF2": 0.05, "RPBE": 0.03}, "agreement": "The slab's 3 methods with dispersion agree on the sign, and span 0.05 eV."}, {"quantity": "segregation energy to the third atomic layer (between the dimer rows)", "definition": "As for the value before, at this site.", "eV": {"r²SCAN+rVV10": -0.12, "HSE06-D3(BJ)": -0.14, "rev-vdW-DF2": -0.14, "RPBE": -0.19}, "agreement": "The slab's 3 methods with dispersion agree on the sign, and span 0.02 eV, or 17% of r²SCAN+rVV10's value. RPBE, without dispersion, has the same sign as r²SCAN+rVV10."}, {"quantity": "segregation energy to the third atomic layer (under a dimer row)", "definition": "As for the value before, at this site.", "eV": {"r²SCAN+rVV10": 0.21, "HSE06-D3(BJ)": 0.22, "rev-vdW-DF2": 0.2, "RPBE": 0.18}, "agreement": "The slab's 3 methods with dispersion agree on the sign, and span 0.02 eV, or 10% of r²SCAN+rVV10's value. RPBE, without dispersion, has the same sign as r²SCAN+rVV10."}, {"quantity": "segregation energy to the fourth atomic layer (between the dimer rows)", "definition": "As for the value before, at this site.", "eV": {"r²SCAN+rVV10": -0.06, "HSE06-D3(BJ)": null, "rev-vdW-DF2": -0.07, "RPBE": -0.09}, "agreement": "The slab's 2 methods with dispersion agree on the sign, and span 0.01 eV. RPBE, without dispersion, has the same sign as r²SCAN+rVV10."}, {"quantity": "segregation energy to the fourth atomic layer (under a dimer row)", "definition": "As for the value before, at this site.", "eV": {"r²SCAN+rVV10": 0.15, "HSE06-D3(BJ)": 0.14, "rev-vdW-DF2": 0.15, "RPBE": 0.16}, "agreement": "The slab's 3 methods with dispersion agree on the sign, and span 0.01 eV, or 7% of r²SCAN+rVV10's value. RPBE, without dispersion, has the same sign as r²SCAN+rVV10."}, {"quantity": "segregation energy to the sixth atomic layer", "definition": "As for the value before, at this site.", "eV": {"r²SCAN+rVV10": 0.0, "HSE06-D3(BJ)": -0.02, "rev-vdW-DF2": 0.0, "RPBE": -0.01}, "agreement": "The slab's 3 methods with dispersion span 0.02 eV."}, {"quantity": "segregation energy to the top atomic layer, with that site's H gone to the gas as ½ H₂", "definition": "The energy of the slab with a bare Ga atom in its top layer and of half a H₂ molecule, less that of the wholly covered slab with the Ga atom in the ninth atomic layer.", "eV": {"r²SCAN+rVV10": -0.2, "HSE06-D3(BJ)": -0.44, "rev-vdW-DF2": -0.22, "RPBE": -0.37}, "agreement": "The slab's 3 methods with dispersion agree on the sign, and span 0.24 eV, or 120% of r²SCAN+rVV10's value. RPBE, without dispersion, has the same sign as r²SCAN+rVV10."}], "notes": ["HSE06-D3(BJ) gave no energy for the state “Ga in the fourth atomic layer (between the dimer rows)”. Its calculation crashed, or ran out of time or memory.", "HSE06-D3(BJ)'s values, and any that build on them, are less sure for the state “Ga in the top atomic layer”, the state “Ga in the second atomic layer”, the state “Ga in the third atomic layer (between the dimer rows)”, the state “Ga in the third atomic layer (under a dimer row)”, the state “Ga in the fourth atomic layer (under a dimer row)”, the state “Ga in the sixth atomic layer” and the state “Ga in the ninth atomic layer”, where r²SCAN+rVV10's gap is under 0.3 eV, since exact exchange on so few k-points can open a false gap.", "HSE06-D3(BJ)'s exact exchange is on VASP's coarser grid (PRECFOCK = Fast). "], "states": {"about": "All of these are r²SCAN+rVV10's, unless a key names another method. An atom's number is its place in the cell, and a bonded neighbour is any atom within about 1.3 times the sum of the covalent radii, which at a saddle can be a mere contact. An atom's moment is that within its Voronoi cell. A slab's gap and edges are those of the whole thin slab at its k-points, surface states and underside included, so they aren't the material's own. Those points omit Γ, so they can overstate even the slab's gap, and serve only to compare states. Where a molecule has no bound empty level, its LUMO is a state of its box. The dipole is the whole cell's, and is positive where its positive end is on top. Bader's charges are left out where their basins were doubtful, and on a slab with covalent bonds between like atoms, where their signs can mislead. Hirshfeld's are on another scale, and are usually several times smaller. ", "each": [{"state": "Ga in the top atomic layer", "formula": "GaSi₂₂₃H₄₈", "forms_relaxed_by_dft": 1, "bonded_neighbours_Å": {"Ga11": "H271 1.56, Si12 2.46, Si23 2.48, Si27 2.49"}, "hirshfeld_charges_e": {"Ga11": 0.07}, "moments_muB": {"cell": 1.0, "Si27": 0.13, "Si23": 0.11}, "gap_eV": {"r²SCAN+rVV10": 0.11, "HSE06-D3(BJ)": 0.31}, "band_edges_from_the_vacuum_eV": {"r²SCAN+rVV10": {"highest_filled": -5.2, "lowest_empty": -5.09}, "HSE06-D3(BJ)": {"highest_filled": -5.4, "lowest_empty": -5.09}}, "dipole_e_Å": -0.08, "positions_Å": "Ga11 8.45 7.68 24.76; Si12 10.90 7.69 24.57; Si23 7.79 5.81 23.27; Si27 7.79 9.57 23.27; H271 7.80 7.69 26.17"}, {"state": "Ga in the second atomic layer", "formula": "GaSi₂₂₃H₄₈", "forms_relaxed_by_dft": 1, "bonded_neighbours_Å": {"Ga23": "Si38 2.39, Si11 2.40, Si7 2.42, Si39 2.43"}, "hirshfeld_charges_e": {"Ga23": 0.0}, "moments_muB": {"cell": 1.0}, "gap_eV": {"r²SCAN+rVV10": 0.05, "HSE06-D3(BJ)": 0.13}, "band_edges_from_the_vacuum_eV": {"HSE06-D3(BJ)": {"highest_filled": -5.37, "lowest_empty": -5.24}}, "dipole_e_Å": -0.14, "positions_Å": "Si7 8.48 3.81 24.56; Si11 8.45 7.75 24.59; Ga23 7.75 5.80 23.38; Si38 5.76 5.78 22.05; Si39 9.60 5.76 21.80"}, {"state": "Ga in the third atomic layer (between the dimer rows)", "formula": "GaSi₂₂₃H₄₈", "forms_relaxed_by_dft": 1, "bonded_neighbours_Å": {"Ga38": "Si22 2.39, Si23 2.39, Si58 2.44, Si54 2.44"}, "hirshfeld_charges_e": {"Ga38": 0.01}, "moments_muB": {"cell": 1.0}, "gap_eV": {"r²SCAN+rVV10": 0.05, "HSE06-D3(BJ)": 0.15}, "band_edges_from_the_vacuum_eV": {"HSE06-D3(BJ)": {"highest_filled": -5.33, "lowest_empty": -5.17}}, "dipole_e_Å": -0.07, "positions_Å": "Si22 3.70 5.77 23.32; Si23 7.83 5.76 23.32; Ga38 5.76 5.77 22.12; Si54 5.77 3.84 20.61; Si58 5.76 7.68 20.61"}, {"state": "Ga in the third atomic layer (under a dimer row)", "formula": "GaSi₂₂₃H₄₈", "forms_relaxed_by_dft": 1, "bonded_neighbours_Å": {"Ga39": "Si55 2.35, Si24 2.39, Si23 2.40, Si59 2.41"}, "hirshfeld_charges_e": {"Ga39": -0.01}, "moments_muB": {"cell": 1.0}, "gap_eV": {"r²SCAN+rVV10": 0.07, "HSE06-D3(BJ)": 0.21}, "band_edges_from_the_vacuum_eV": {"HSE06-D3(BJ)": {"highest_filled": -5.37, "lowest_empty": -5.15}}, "dipole_e_Å": -0.09, "positions_Å": "Si23 7.77 5.81 23.32; Si24 11.46 5.80 23.32; Ga39 9.62 5.76 21.80; Si55 9.61 3.86 20.41; Si59 9.60 7.74 20.43"}, {"state": "Ga in the fourth atomic layer (between the dimer rows)", "formula": "GaSi₂₂₃H₄₈", "forms_relaxed_by_dft": 1, "bonded_neighbours_Å": {"Ga58": "Si75 2.40, Si74 2.40, Si38 2.40, Si42 2.41"}, "hirshfeld_charges_e": {"Ga58": -0.01}, "moments_muB": {"cell": 1.0}, "gap_eV": {"r²SCAN+rVV10": 0.03}, "dipole_e_Å": -0.06, "positions_Å": "Si38 5.76 5.74 22.07; Si42 5.76 9.63 22.07; Ga58 5.76 7.68 20.65; Si74 3.87 7.69 19.18; Si75 7.65 7.69 19.18"}, {"state": "Ga in the fourth atomic layer (under a dimer row)", "formula": "GaSi₂₂₃H₄₈", "forms_relaxed_by_dft": 1, "bonded_neighbours_Å": {"Ga59": "Si76 2.36, Si75 2.37, Si39 2.37, Si43 2.37"}, "hirshfeld_charges_e": {"Ga59": -0.01}, "moments_muB": {"cell": 1.0}, "gap_eV": {"r²SCAN+rVV10": 0.06, "HSE06-D3(BJ)": 0.17}, "band_edges_from_the_vacuum_eV": {"HSE06-D3(BJ)": {"highest_filled": -5.27, "lowest_empty": -5.09}}, "dipole_e_Å": -0.01, "positions_Å": "Si39 9.61 5.73 21.76; Si43 9.61 9.65 21.75; Ga59 9.61 7.69 20.43; Si75 7.60 7.69 19.18; Si76 11.62 7.69 19.18"}, {"state": "Ga in the sixth atomic layer", "formula": "GaSi₂₂₃H₄₈", "forms_relaxed_by_dft": 1, "bonded_neighbours_Å": {"Ga87": "Si71 2.37, Si103 2.38, Si75 2.39, Si102 2.40"}, "hirshfeld_charges_e": {"Ga87": -0.01}, "moments_muB": {"cell": 1.0}, "gap_eV": {"r²SCAN+rVV10": 0.06, "HSE06-D3(BJ)": 0.16}, "band_edges_from_the_vacuum_eV": {"HSE06-D3(BJ)": {"highest_filled": -5.22, "lowest_empty": -5.06}}, "dipole_e_Å": 0.1, "positions_Å": "Si71 7.61 3.81 19.20; Si75 7.60 7.71 19.19; Ga87 7.66 5.75 17.83; Si102 5.72 5.77 16.43; Si103 9.62 5.76 16.49"}, {"state": "Ga in the ninth atomic layer", "formula": "GaSi₂₂₃H₄₈", "forms_relaxed_by_dft": 1, "bonded_neighbours_Å": {"Ga139": "Si123 2.37, Si122 2.38, Si151 2.38, Si155 2.38"}, "hirshfeld_charges_e": {"Ga139": -0.01}, "moments_muB": {"cell": 1.0}, "gap_eV": {"r²SCAN+rVV10": 0.04, "HSE06-D3(BJ)": 0.11}, "band_edges_from_the_vacuum_eV": {"HSE06-D3(BJ)": {"highest_filled": -5.14, "lowest_empty": -5.03}}, "dipole_e_Å": 0.25, "positions_Å": "Si122 5.74 7.69 15.10; Si123 9.63 7.69 15.15; Ga139 7.71 7.69 13.76; Si151 7.69 5.74 12.39; Si155 7.69 9.63 12.39"}, {"state": "Ga in the top atomic layer, without that site's H", "formula": "GaSi₂₂₃H₄₇", "forms_relaxed_by_dft": 1, "bonded_neighbours_Å": {"Ga11": "Si23 2.36, Si27 2.36, Si12 2.43"}, "hirshfeld_charges_e": {"Ga11": 0.13}, "gap_eV": {"r²SCAN+rVV10": 1.32, "HSE06-D3(BJ)": 1.74}, "band_edges_from_the_vacuum_eV": {"r²SCAN+rVV10": {"highest_filled": -4.96, "lowest_empty": -3.64}, "HSE06-D3(BJ)": {"highest_filled": -5.16, "lowest_empty": -3.43}}, "dipole_e_Å": 0.28, "positions_Å": "Ga11 8.56 7.69 24.23; Si12 10.97 7.69 24.53; Si23 7.74 5.68 23.29; Si27 7.74 9.69 23.29"}, {"state": "H₂ in the gas", "formula": "H₂", "bonded_neighbours_Å": {"H1": "H2 0.74"}, "hirshfeld_charges_e": {"H1": 0.0}, "homo_lumo_gap_eV": {"r²SCAN+rVV10": 10.86, "HSE06-D3(BJ)": 11.46}}]}, "notes_on_the_results": {"doubts": ["In the state “Ga in the second atomic layer”, the state “Ga in the fourth atomic layer (between the dimer rows)” and the state “Ga in the ninth atomic layer” the slab has no gap over its k-points, as where a carrier spreads through it, so its total moment is only the one that was imposed. "]}, "run_times": ["r²SCAN+rVV10 relaxation in VASP, with the learned potential PET-MAD choosing the steps, 9 runs (271 to 272 atoms): 2,810 to 9,009 s each on 32 vCPUs (AMD EPYC).", "r²SCAN+rVV10 single point in VASP, after a rough start in RPBE, 9 runs (271 to 272 atoms): 980 to 12,248 s each on 32 vCPUs (AMD EPYC, Intel Xeon).", "r²SCAN+rVV10 relaxation of a molecule in VASP, with the learned potential PET-MAD choosing the steps (2 atoms): 67 s on 8 vCPUs (AMD EPYC).", "r²SCAN+rVV10 single point of a molecule in VASP, after a rough start in RPBE (2 atoms): 107 s on 8 vCPUs (Intel Xeon).", "rev-vdW-DF2 single point in VASP, after a rough start in RPBE, 9 runs (271 to 272 atoms): 428 to 3,928 s each on 32 vCPUs (AMD EPYC, Intel Xeon).", "RPBE single point in VASP, after a rough start in RPBE, 9 runs (271 to 272 atoms): 625 to 2,727 s each on 32 vCPUs (AMD EPYC, Intel Xeon).", "HSE06-D3(BJ) single point in VASP, after a rough start in RPBE, 8 runs (271 to 272 atoms): 8,163 to 49,918 s each on 32 vCPUs (AMD EPYC, Intel Xeon).", "a single point in VASP, with no result as it passed its time limit, 2 runs: 54,004 s each on 32 vCPUs (AMD EPYC).", "rev-vdW-DF2 single point of a molecule in VASP, after a rough start in RPBE (2 atoms): 34 s on 8 vCPUs (AMD EPYC).", "RPBE single point of a molecule in VASP, after a rough start in RPBE (2 atoms): 19 s on 8 vCPUs (AMD EPYC).", "HSE06-D3(BJ) single point of a molecule in VASP, after a rough start in RPBE (2 atoms): 26 s on 8 vCPUs (AMD EPYC)."]}